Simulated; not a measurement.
{"formula": "PdGeS3", "space_group": "C2/m", "property": "point defect", "of": {"defect": "interstitial S"}, "method": {"name": "r²SCAN+rVV10 supercell at one k-point, searched from several starting structures in PBEsol, corrected for its size, and set against HSE06's band edges", "program": "VASP 6.6.1, with our DFT code for the band edges and the permittivity, and pydefect 0.10.1 for the correction", "known_error": "This sort of defect wasn't checked systematically, but donors' levels deeper than 0.1 eV were 0.4 eV from measured ones on average, and anion vacancies' 0.6 eV; formation energies were 0.5 eV off for Schottky and Frenkel pairs, nearly all in halides, and a like calculation of neutral oxygen vacancies was 0.8 eV off."}, "notes": ["Charges from +2 to −2 were calculated, in a supercell of 50 atoms whose images lie 9.9 Å apart. There, at one mean-value k-point, away from Γ, VASP relaxed 16 defect structures with PBEsol, and then, with r²SCAN+rVV10, the best at each charge that the defect held. A relaxation stops, often at its first step in the second functional, once it is predicted to gain under 4 meV more in the first or 8 meV in the second, and that gain is counted. One that runs out of steps may have up to 50 meV left. The size correction (after Kumagai and Oba) uses a static permittivity of 5.9 to 11.2 by axis.", "The remaining notes are on the crystal's structure and ground state.", "The gap in r²SCAN+rVV10 is typically 20 to 30% too narrow, by our tests."], "caution": "Some of these results are doubtful; see the notes after them.", "structure": {"cell": {"a": 14.185, "b": 3.462, "c": 9.102, "beta": 106.76}, "sites": [["Pd", "4i", 0.1137, 0, 0.4724], ["Ge", "4i", 0.4145, 0, 0.1917], ["S", "4i", 0.1289, 0, 0.9679], ["S", "4i", 0.3227, 0, 0.3543], ["S", "4i", 0.4221, 0, 0.7073]], "relaxed_in": "r²SCAN+rVV10", "starting_structure": "a calculated one from the Materials Project"}, "values": {"host_band_gap_eV": 2.23, "stable_charges": [2, 0, -2], "further_charges_may_be_stable": true, "transition_levels": [{"charges": "+2/0", "above_valence_band_eV": 0.31, "below_conduction_band_eV": 1.91}, {"charges": "0/-2", "above_valence_band_eV": 2.1, "below_conduction_band_eV": 0.13}], "formation_energy_with_fermi_level_at_valence_band_top_eV": {"+2": 1.23, "+1": 1.59, "0": 1.86, "-1": 4.5, "-2": 6.05}, "formation_energy_with_fermi_level_in_mid_gap_eV": 1.86, "growth_for_these_energies": {"favours_the_defect": "most", "chemical_potentials_from_elements_at_0_K_eV": {"S": -0.08}, "in_equilibrium_with": ["solid GeS₂ from the Materials Project", "solid PdS₂ from the Materials Project"]}, "opposite_growth": {"chemical_potentials_from_elements_at_0_K_eV": {"S": -0.3}, "in_equilibrium_with": ["solid PdGeS (structure by analogy)"], "adds_to_formation_energy_eV": 0.22}, "capture_of_a_carrier": {"charge_before": 2, "captures": "electron", "zero_phonon_line_eV": 1.86, "relaxation_energy_eV": 0.43, "mean_phonon_energy_meV": 24, "huang_rhys_factor": 17.9, "classical_barrier_to_nonradiative_capture_eV": 1.22, "emission_peak_if_radiative_eV": 1.44, "emission_width_at_300_K_eV": 0.36}}, "ground_state": {"method": "r²SCAN+rVV10", "program": "our DFT code", "energy_above_hull_meV_per_atom": 0, "magnetic_order": "none"}, "notes_on_the_results": {"notes": ["Aligned by the mean electrostatic potential, HSE06's valence-band top lies 0.54 eV below r²SCAN+rVV10's, and its conduction-band bottom 0.36 eV above r²SCAN+rVV10's, whose gap is 1.32 eV with the supercell's settings. Unless it is said below, a deep level stays put while those edges move, so its depth changes by that edge's shift.", "The level (+2/0) takes more than one electron at once, but there the charge +1 lies 0.05 eV higher, so near that a negative U isn't shown. The level (0/−2) takes more than one electron at once (negative U), and there the charge −1 lies 0.55 eV higher.", "At a charge of −2, it has 2 Pd at 2.29 to 2.49 Å and 2 Ge at 2.42 Å, and one Pd atom has moved 1.8 Å off its site. At a charge of 0, it has 1 S at 2.05 Å and 1 Ge at 2.22 Å, and one S atom has moved 1.0 Å away from it. At a charge of +2, it has 1 S at 2.00 Å.", "From its element at 0 K, whatever else that would form, it costs 0.08 eV less.", "At a charge of +2 the defect can capture an electron from the conduction-band bottom, which frees 1.86 eV. The atoms then move, by 4.4 amu^½ Å in mass-weighted distance, and give 0.43 eV to phonons, so the emission peaks at 1.44 eV. By the forces that set off that motion, the phonons' mean energy is 24 meV, and so the Huang–Rhys factor is 18. That makes the band 0.24 eV wide at half its height in the cold, and 0.36 eV at 300 K. The two states' parabolas cross 1.2 eV up, which is the classical barrier to capture without light. Any error in HSE06's gap passes into these energies. This capture is at the level (+2/+1), 0.36 eV above the valence-band top and 1.86 eV below the conduction-band bottom. That isn't among the levels above, since the state at a charge of +1 misses being stable by 0.05 eV where it comes nearest. In that state, with one unpaired electron and 46% of the atoms' spin on one S, it has 1 S at 1.96 Å, and one S atom has moved 0.7 Å away from it. Stiff modes rule the phonons' mean energy, so the Huang–Rhys factor is a lower bound. In our tests in GaN, this method's emission peaks were 0.15 to 0.9 eV too low.", "That near the conduction-band bottom, and at so high a charge, (0/−2) may not lie in the gap at all, given the error of the correction for the cell's size.", "These further numbers aren't settled. At a charge of −1 the search for a trapped hole found one that is bound by 1.31 eV, but only 14% of it lies on its leading atom. The distortion that traps the hole costs 0.21 eV, so that its light would peak at 0.71 eV.", "The level (+2/0) lies inside r²SCAN's own valence band, and would leave the gap if it moved with that edge to HSE06's. The level (0/−2) lies inside r²SCAN's own conduction band, and would leave the gap if it moved with that edge to HSE06's. Each charge's spin was chosen in PBEsol, at a k-point that splits degenerate levels, so a higher one may be the true one. Only its likeliest places were calculated, so a lower one may have been missed. Only the nearest neighbours are listed, so longer bonds may be left out."]}, "run_times": {"this_property": ["Our DFT code, r²SCAN single point, 2 runs (10 atoms): 12 s (60 k-points) and 22 s (225 k-points) on 4 vCPUs (AMD EPYC).", "Our DFT code, r²SCAN single point with band energies (10 atoms, 60 k-points, bands at 104 k-points): 7 s on 16 vCPUs (AMD EPYC).", "Our DFT code, r²SCAN single point with band energies, 3 runs (10 atoms): from 9 s (96 k-points, bands at 4 k-points) to 12 s (60 k-points, bands at 52 k-points) on 4 vCPUs (AMD EPYC), summing to 33 s.", "Our DFT code, HSE06 single point with band energies (10 atoms, 81 k-points, bands at 5 k-points): 1.8 min on 16 vCPUs (AMD EPYC).", "Our DFT code, r²SCAN DFPT Γ-point phonons, permittivity and Born charges with their ground state (10 atoms, 81 k-points, 192-point k-mesh for the density and further k-points of its own for the field's response): 65 s on 16 vCPUs (AMD EPYC).", "pydefect, finite-size charge corrections, 23 runs: 2 to 6 s each on 4 vCPUs, summing to 72 s.", "Its runs, timed or not, include those on the perfect crystal, and any on an element, but not those behind its hull of competing phases."]}}